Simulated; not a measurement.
{"film": "amorphous Ga–Zn oxide (Ga:Zn = 2:1)", "defect": "one added H", "method": "Plane-wave PAW DFT in VASP 6.6.1, with the potentials In_d, Ga_d_GW, Zn, O and H, at 450 eV, in a periodic amorphous cell of about 72 metal atoms, made self-consistent at the one k-point (¼, ¼, ¼). Each run begins with a rough one in PBEsol, which in a charged cell gives a BRMIX warning, as it starts from neutral atoms. Every run is a single point at a structure that r²SCAN relaxed in our DFT code, in a cell that a learned potential had quenched. A defect's structure is a minimum from a search about one site. It needn't be the lowest there, nor its charge the stable one. The cell has one defect for about 100 O, and a uniform background cancels any charge. Its O are matched to the perfect film's by the least movement, which also names any vacant site, and a distance from the defect is from the nearest of that site and its H. r²SCAN and LAK are meta-GGAs, and HSE06 is a screened hybrid. A shift is a core electron's binding energy, as XPS sees it, less its element's mean in the perfect cell. An initial-state shift has no hole, and is that of the depth of r²SCAN's 1s level, for the metals too. A shift with the hole comes from the cost in total energy of taking an electron from one atom's O 1s, In 3d, Ga 2p or Zn 2p shell and out of the cell, while the valence electrons relax, without spin, and the atoms and the other core electrons are held. That cost less the 1s level's depth is set against its mean over eight O, or two atoms of that metal, drawn at random from the perfect cell, and the difference is added to the initial-state shift. A defect's cell is aligned with the perfect one on the levels of the half of the atoms that lie furthest from the defect. The atoms described are any hydroxyl's O, the nearest metal to any H on metal and, where electrons are trapped, the nearby metal or pair of metals whose spheres gain most s electrons in r²SCAN. Beside an H, those must also match the metals that hold the electrons in our DFT code. If that leaves no O or no metal, the most changed one is added, which is that within 4 Å whose 1s level the defect moves most, up or down. In, Ga and Zn count as bonded to O within 2.65, 2.35 and 2.5 Å, and to H within 2.45, 2.2 and 2.25, and H to O within 1.3.", "film's_making": "The film is modelled by 8 cubic, periodic and stoichiometric cells of 168 atoms, with no surface and no hydrogen of their own. A learned potential cooled each from a melt, at 10 K/ps from 1,900 to 700 K, at no pressure. r²SCAN relaxed the cells to zero pressure, though a cube keeps a shear stress of about 1 GPa, and aged them: it put a vacancy (neutral, and +2) or a proton at each O, or a hydride beside each metal atom, relaxed, undid that and relaxed again, and kept any form that was over 0.04 eV lower with no O–O or metal–metal bond. A wider search can still find lower ones. A sputtered or ALD film isn't made so, and its structure may differ.", "known_errors": "An initial-state shift can have the wrong sign beside a defect: in our first 450 or so defects, r²SCAN's hole added 0.4 to 1.0 eV at a hydroxyl, and took 0.3 to 1.0 eV from a metal with trapped electrons, 0.2 ± 0.1 from a hydride's metal and 0.1 ± 0.2 from an O beside a vacancy. Beside a charged defect that was alone, with no free carriers, the shifts would be roughly 0.2 eV higher for each positive charge and lower for each negative one, which can be 100% of them, and that isn't added. The few drawn atoms leave the zero of the shifts with a hole unsure by about 0.04 eV, or 8% of a shift of 0.5 eV. In five defects' cells, a cutoff of 600 eV or four k-points moved r²SCAN's shifts by at most 0.01 eV, or 2% of their mean size. Between gases, such shifts were within about 5% of those of PySCF with all electrons, though each metal had only two or three gases. No larger cell was tried, and no second code has repeated a film.", "lab_check": "Against hydroxyls' measured O 1s shifts in eight crystalline hydroxides and oxyhydroxides, r²SCAN's were 14% (0.16 eV) off on average, mostly too small, which passes our bar of 25%. LAK's and HSE06's were 12% off. In amorphous InGaZnO₄, ZnGa₂O₄ and ZnAl₂O₄, seven separations of O 1s from a metal's line, less the same in that metal's own oxide, were 92% (0.23 eV) off in r²SCAN, which misses that bar, though the sources themselves scatter by 0.1 to 0.3 eV. The shifts of metal–metal bonds in GaSe and InSe had the right sign and were 33% too small, but are too few for a test. No shift at a vacancy or a hydride was checked.", "series": "XPS shifts: added H atoms in amorphous Ga–Zn oxide (Ga:Zn = 2:1)", "cell": {"name": "cell 8, site 160", "atoms_with_no_defect": "Ga48 Zn24 O96", "side_Å": 12.94, "film's_density_g/cm³": 5.08}, "charge": "−1", "hydrogen_is": "H on metal", "atoms_within_4_Å_of_the_defect_or_described_below,_by_their_numbers_in_this_cell,_xyz_in_Å": "H 168: 0.00 0.00 0.00; Ga 34: 1.09 -0.94 0.74; Zn 69: 0.08 1.79 1.11; Ga 19: -0.68 1.34 -1.79; O 91: 1.68 0.75 1.51; O 100: -1.24 2.13 -0.22; O 166: -0.01 -0.27 -2.46; O 107: 0.58 -2.50 -0.39; O 78: -2.12 -1.51 0.20; O 112: 0.14 -1.36 2.51; Ga 41: -0.12 -2.07 -2.00; O 160: 0.99 2.15 -1.85; O 98: 2.78 -0.59 -1.22; Ga 33: 2.07 0.73 -2.22; Zn 49: -1.65 -1.97 2.03; O 167: -0.66 1.58 2.97; O 134: 2.46 -2.15 1.37; Ga 31: -3.78 -0.60 0.34; Ga 15: -3.03 2.43 -0.17; Ga 0: 3.32 1.49 1.42; Zn 62: -0.30 -0.04 3.94", "about_this_form": ["This form came from a search for H on metal, which usually isn't the lowest at this charge: in r²SCAN a hydroxyl beside a metal–metal bond is often lower.", "The film doesn't go back once this defect is undone, so its changes include a lasting rearrangement."], "atoms": [{"line": "O 1s of atom 112", "is": "the most changed O within 4 Å", "neighbours_(and_how_many_O_each_metal_has)": "Ga at 1.91 Å (4 O), Zn at 1.96 Å (4 O), Zn at 1.99 Å (4 O), Ga at 2.06 Å (4 O)", "from_the_defect_Å": 2.86, "in_the_perfect_film": "Ga at 1.85 Å (4 O), Zn at 1.91 Å (4 O), Zn at 1.94 Å (4 O)", "moved_from_there_Å": 0.25, "initial-state_shift_in_r²SCAN_eV": 0.09, "of_which_the_change_from_the_perfect_film_eV": 0.71, "shift_with_the_hole_eV": {"r²SCAN": -0.08, "LAK": -0.11, "HSE06": -0.11}}, {"line": "Ga 2p of atom 34", "is": "the nearest metal to an H on metal", "neighbours": "O at 1.94, 1.95, 1.99 and 2.06 Å; H at 1.61 Å; nearest metal Ga at 2.77 Å", "from_the_defect_Å": 1.61, "in_the_perfect_film": "O at 1.80, 1.83, 1.88 and 1.92 Å; nearest metal Ga at 2.90 Å", "moved_from_there_Å": 1.05, "initial-state_shift_in_r²SCAN_eV": -0.3, "of_which_the_change_from_the_perfect_film_eV": -0.04, "shift_with_the_hole_eV": {"r²SCAN": -0.57, "LAK": -0.53, "HSE06": -0.61}}], "other_atoms_within_4_Å": {"columns": "the atom (and its neighbours), its distance from the defect in Å, its initial-state shift in r²SCAN, and the change in that from the perfect film, in eV", "rows": ["Zn 69 (4 O and 1 H, was 4 O) 2.11 -0.05 0.12", "Ga 19 (4 O) 2.34 -0.10 0.05", "O 91 (Ga2Zn) 2.38 -0.53 -0.28", "O 100 (Ga2Zn) 2.47 0.04 -0.08", "O 166 (Ga3) 2.48 -0.25 -0.25", "O 107 (Ga2Zn) 2.59 -0.65 -0.57", "O 78 (Ga2Zn) 2.61 -0.55 0.07", "Ga 41 (4 O) 2.88 -0.32 -0.28", "O 160 (Ga2Zn) 3.00 -0.12 0.04", "O 98 (Ga2, was Ga3) 3.10 -0.23 -0.63", "Ga 33 (5 O) 3.13 -0.30 -0.19", "Zn 49 (4 O) 3.28 -0.33 0.26", "O 167 (GaZn3, was GaZn2) 3.43 -0.02 0.05", "O 134 (Ga2Zn, was Ga2) 3.54 -0.64 0.30", "Ga 31 (5 O) 3.84 0.01 0.10", "Ga 15 (4 O) 3.89 -0.12 0.04", "Ga 0 (4 O, was 5 O) 3.90 -0.28 0.01", "Zn 62 (4 O) 3.95 0.26 0.31"]}, "initial-state_shifts_in_r²SCAN_of_the_cell's_96_O": {"mean_change_from_the_perfect_film_of_the_10_within_4_Å_eV": -0.06, "greatest_eV": {"here": 0.97, "at_the_same_sites_in_the_perfect_film": 0.85}, "number_over_+0.8_eV": {"here": 1, "at_the_same_sites_in_the_perfect_film": 1}}, "rough_addition_to_the_shifts_beside_the_defect_if_it_were_alone,_with_no_background_or_free_carriers,_as_a_point_charge_in_the_film's_calculated_static_permittivity_eV": -0.25, "mean_seconds_for_one_hole_on_16_vCPUs,_with_the_last_two_starting_from_r²SCAN's_orbitals": {"the start in PBEsol": 270, "r²SCAN": 335, "LAK": 350, "HSE06": 2974}, "run_times": ["r²SCAN ground state, with core levels and field gradients, in VASP, 2 runs (168 to 169 atoms): 604 to 736 s each on 16 vCPUs (AMD EPYC, Intel Xeon).", "single points with a core hole in r²SCAN, then LAK, then HSE06, in VASP, 2 runs (169 atoms): 3,654 to 4,208 s each on 16 vCPUs (AMD EPYC).", "LAK ground state, with core levels and field gradients, in VASP (169 atoms): 659 s on 16 vCPUs (Intel Xeon).", "HSE06 ground state, with core levels and field gradients, in VASP (169 atoms): 3,577 s on 16 vCPUs (Intel Xeon)."]}